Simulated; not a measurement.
{"formula": "CaNiTi2O6", "space_group": "C2/c", "property": "Bader charges", "method": {"name": "r²SCAN+U (U = 2.4 eV on Ni and 1.4 eV on Ti), with Bader's analysis of the density", "program": "our DFT code", "known_error": "In our tests on over 100 crystals, our DFT code's and VASP's mean charges of an element differed by 0.01 e in the median, and by about 0.3 e at most, in perchlorates, where our DFT code's match a calculation with all the electrons."}, "notes": ["A Bader charge is not an oxidation state: in a salt it's usually smaller, and in an alloy it also counts how the atoms share the space.", "Our own script averages the atoms' charges, and gives any maximum of the density on a bond between two like atoms of a non-metal or metalloid to those atoms.", "The remaining notes are on the crystal's structure and ground state.", "In our tests on oxides of divalent Mn or Ni, the gap in r²SCAN with a U was mostly too narrow, by up to 1.8 eV.", "r²SCAN+U can choose the wrong magnetic order, or give one to a crystal that really has none."], "caution": "The crystal's structure or ground state is in some doubt; see the notes after the results.", "structure": {"cell": {"a": 10.968, "b": 8.862, "c": 5.397, "beta": 113.33}, "sites": [["Ca", "4e", 0, 0.1874, 0.25], ["Ni", "4e", 0, 0.5726, 0.25], ["Ti", "8f", 0.2311, 0.103, 0.8646], ["O", "8f", 0.1048, 0.4045, 0.1596], ["O", "8f", 0.1373, 0.0046, 0.0466], ["O", "8f", 0.1532, 0.2822, 0.7548]], "relaxed_in": "r²SCAN+U (U = 2.4 eV on Ni and 1.4 eV on Ti)", "starting_structure": "a calculated one from the Open Quantum Materials Database"}, "values": {"mean_charges_e": {"Ca": 1.66, "Ni": 1.33, "Ti": 2.3, "O": -1.27}, "mean_basin_volumes_Å3": {"Ca": 12.5, "Ni": 8.8, "Ti": 7.4, "O": 14.0}}, "ground_state": {"method": "r²SCAN+U", "program": "our DFT code", "energy_above_hull_meV_per_atom": 63, "magnetic_order": "ferromagnetic", "kind_of_order_is_decided_in_this_method": false}, "notes_on_the_results": {"notes": ["The remaining notes are on the crystal's structure and ground state.", "The crystal's relaxation moved far from the starting structure.", "The magnetic order is undecided, since the lowest states are too close to rank with confidence."]}, "run_times": {"this_property": ["Our DFT code, r²SCAN+U single point with Bader charges (20 atoms, 256 k-points, spin-polarised): 67 s on 16 vCPUs (AMD EPYC)."]}}